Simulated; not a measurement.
{"formula": "C18H13ClN2O2", "space_group": "P-1", "property": "spin–orbit splittings at the band edges", "method": {"name": "r²SCAN with spin–orbit coupling", "program": "dft", "known_error": "In our tests on 11 semiconductors with no atom heavier than tellurium, r²SCAN's split-off energies were typically 5% under the measured ones (in Carrier and Wei, arXiv:cond-mat/0403409), while its gaps are usually too narrow, and its spin splittings have had only one test against measurement (Sakano et al., arXiv:1205.3005)."}, "notes": ["The bands, and so the gap, were made self-consistent with spin–orbit coupling, with no atom moved.", "The crystal has an inversion, which with time reversal keeps every level twofold, so no band's spins are split.", "Coordinates of k are in the reciprocal axes of the conventional cell."], "caution": "The crystal's structure or ground state is in some doubt; see the notes after the results.", "structure": {"cell": {"a": 8.578, "b": 9.059, "c": 9.286, "alpha": 80.34, "beta": 89.93, "gamma": 76.97}, "sites": [["C", "2i", 0.0202, 0.2317, 0.3468], ["C", "2i", 0.0431, 0.4845, 0.7222], ["C", "2i", 0.048, 0.3659, 0.2652], ["C", "2i", 0.1024, 0.6461, 0.0867], ["C", "2i", 0.1236, 0.227, 0.7706], ["C", "2i", 0.1133, 0.0889, 0.3276], ["C", "2i", 0.1487, 0.0708, 0.8237], ["C", "2i", 0.1695, 0.3595, 0.1611], ["C", "2i", 0.1972, 0.4938, 0.0729], ["C", "2i", 0.2139, 0.2851, 0.6582], ["C", "2i", 0.233, 0.0795, 0.2282], ["C", "2i", 0.264, 0.2136, 0.1433], ["C", "2i", 0.269, 0.9754, 0.7601], ["C", "2i", 0.3139, 0.4829, 0.9693], ["C", "2i", 0.3347, 0.1901, 0.595], ["C", "2i", 0.3603, 0.0337, 0.6489], ["C", "2i", 0.3844, 0.2081, 0.0396], ["C", "2i", 0.4084, 0.3395, 0.9531], ["H", "2i", 0.0739, 0.762, 0.5745], ["H", "2i", 0.0795, 0.0251, 0.9095], ["H", "2i", 0.0917, 0.9839, 0.3904], ["H", "2i", 0.2019, 0.5191, 0.5512], ["H", "2i", 0.2931, 0.8524, 0.7976], ["H", "2i", 0.3036, 0.9674, 0.2146], ["H", "2i", 0.3323, 0.5857, 0.8996], ["H", "2i", 0.4032, 0.2367, 0.5078], ["H", "2i", 0.4064, 0.6553, 0.5945], ["H", "2i", 0.4529, 0.9528, 0.6048], ["H", "2i", 0.4581, 0.0969, 0.0287], ["H", "2i", 0.4486, 0.454, 0.3235], ["H", "2i", 0.4998, 0.3329, 0.872], ["O", "2i", 0.1175, 0.7674, 0.017], ["O", "2i", 0.4711, 0.6391, 0.6845], ["N", "2i", 0.0191, 0.355, 0.8094], ["N", "2i", 0.1593, 0.4437, 0.6313], ["Cl", "2i", 0.2815, 0.6609, 0.3881]], "relaxed_in": "r²SCAN+rVV10", "starting_structure": "a measured one from the Crystallography Open Database"}, "values": {"r²SCAN_gap_without_the_coupling_eV": 1.94, "r²SCAN_gap_with_the_coupling_eV": 1.94, "valence_top_at": "near k = (−0.35, 0.21, 0.06)", "conduction_bottom_at": "zone-boundary point k = (0, 0.5, 0.5)", "valence_spin_splitting_meV": 0, "valence_spin_splitting_coefficient_α_eV_Å": 0, "conduction_spin_splitting_meV": 0, "conduction_spin_splitting_coefficient_α_eV_Å": 0}, "ground_state": {"method": "r²SCAN+rVV10", "program": "dft", "energy_above_hull_meV_per_atom": 179, "magnetic_order": "none"}, "notes_on_the_results": {"notes": ["Without the coupling, neither edge is a threefold level that lies clear of the other bands, so no split-off energy is given.", "The remaining notes are on the crystal's structure and ground state.", "In our tests on crystals of molecules, so narrow a gap in r²SCAN+rVV10 was typically 25 to 40% narrower than HSE06's, which may itself be too narrow."]}, "run_times": {"this_property": ["r²SCAN single point, 2 runs (72 atoms): 8 s (18 k-points) and 17 s (60 k-points) on 16 vCPUs (AMD EPYC).", "r²SCAN single point with band energies, 3 runs (72 atoms, 18 k-points): from 21 s (bands at 89 k-points) to 68 s (bands at 45 k-points) on 16 vCPUs, summing to 2.0 min.", "r²SCAN+SOC single point with band energies (72 atoms, 18 k-points, with a search for the band edges over many further k-points): 45 s on 16 vCPUs (Intel Xeon).", "Together these used 51 vCPU-minutes."]}}